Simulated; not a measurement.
{"formula": "BaYFe2O5", "space_group": "Pmma", "property": "lattice thermal conductivity", "of": {"temperature_K": 300}, "method": {"name": "harmonic phonons by finite displacements in r²SCAN+U", "program": "Our DFT code for the forces and phonopy 4.13 for the interpolation, with our own scripts for the force constants and sums", "known_error": "In our tests of r²SCAN, 11 of 136 crystals with a measured structure had an imaginary mode, and in 7 crystals whose lowest mode was at 20i to 73i cm⁻¹, VASP's lay within 9 cm⁻¹ of it."}, "notes": ["Wavevectors q are in the reciprocal axes of the conventional cell.", "The remaining notes are on the crystal's structure and ground state.", "In our tests on oxides, the gap in r²SCAN with a U missed measured ones by 0.5 eV on average, and was about as often too wide as too narrow.", "r²SCAN+U can choose the wrong magnetic order, or give one to a crystal that really has none."], "caution": "Some of these results are doubtful; see the notes after them.", "structure": {"cell": {"a": 8.069, "b": 3.844, "c": 7.568}, "sites": [["Ba", "2a", 0, 0, 0], ["Y", "2c", 0, 0, 0.5], ["Fe", "2f", 0.25, 0.5, 0.255], ["Fe", "2f", 0.25, 0.5, 0.731], ["O", "2e", 0.25, 0, 0.3143], ["O", "2e", 0.25, 0, 0.6775], ["O", "2f", 0.25, 0.5, 0.0051], ["O", "4j", 0.0127, 0.5, 0.3126]], "relaxed_in": "r²SCAN+U (U = 2.5 eV on Fe)", "starting_structure": "a measured one from the Crystallography Open Database"}, "values": {"conductivity_W_per_m_K": null}, "ground_state": {"method": "r²SCAN+U", "program": "our DFT code", "energy_above_hull_meV_per_atom": 19, "magnetic_order": "antiferromagnetic"}, "notes_on_the_results": {"notes": ["No conductivity was calculated, since the Boltzmann equation needs every phonon to be real.", "There are imaginary modes at 2 of the 8 wavevectors that were calculated. The lowest calculated mode is 48i cm⁻¹ at q = (0, 1/2, 0). It has 96% of its kinetic energy on O. O moves furthest. So the crystal would distort at 0 K, unless zero-point motion prevents it. Heat can make such a structure stable, which harmonic phonons can't show.", "The remaining notes are on the crystal's structure and ground state.", "The lowest calculated mixture of competing phases rests on the fitted energy of Fe, with which that metal's compounds are usually off by 0.1 eV for each of its atoms, and seldom by over 0.3. Alloys and other metal-rich compounds of Fe are left out in r²SCAN+U, and one of them might lower the mixture."]}, "run_times": {"this_property": ["Our DFT code, r²SCAN+U single point, 83 runs (spin-polarised): from 33 s (36 atoms, 48 k-points) to 3.6 min (72 atoms, 24 k-points) on 16 vCPUs (AMD EPYC), summing to 3.0 h.", "Our DFT code, PBEsol+U single point, 2 runs (36 atoms, 3×3×3 k-mesh, spin-polarised): 31 to 33 s each on 4 vCPUs (AMD EPYC).", "Our DFT code, PBEsol+U search for the lowest filling of the orbitals (36 atoms, 8 k-points, spin-polarised, light settings): 2.1 min on 4 vCPUs (AMD EPYC).", "Our DFT code, PBEsol+U relaxation, 2 runs (36 atoms, spin-polarised): 39 s (96 k-points, 2 steps) and 56 s (3×3×3 k-mesh, 12 steps) on 16 vCPUs (AMD EPYC).", "Our DFT code, PBEsol+U single point with band energies, 3 runs (36 atoms, 96 k-points, spin-polarised): from 40 s (bands at 11 k-points) to 54 s (bands at 53 k-points) on 16 vCPUs (AMD EPYC), summing to 2.3 min.", "Our DFT code, PBEsol+U DFPT permittivity and Born charges with their ground state (36 atoms, 54 k-points, further k-points of its own for the field's response, spin-polarised): 3.4 min on 16 vCPUs (AMD EPYC).", "phonopy, phonon spectrum and thermal properties from given force constants (18 atoms): 4 s on 4 vCPUs (AMD EPYC).", "phonopy, phonon density of states from given force constants (18 atoms): 2 s on 4 vCPUs (AMD EPYC).", "Together these used 51 vCPU-hours."]}}